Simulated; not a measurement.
{"formula": "ZrNb2Ge2", "space_group": "P4/mbm", "property": "optical response and colour of a metal", "method": {"name": "r²SCAN", "program": "dft", "known_error": "In our tests on 21 metals, its reflectance near 633 nm missed the measured one by 4 percentage points in the median, but by 19 to 28 in copper, TiN and AuAl₂, and in an earlier test by 38 in VN."}, "notes": ["The spectrum is that of independent particles, without local fields or spin–orbit coupling. The free electrons' damping isn't calculated, but taken as 0.1 eV. The transitions between bands are smeared by 0.1 eV, and their lifetimes, which would smooth peaks and dips, are left out.", "A reflectance is a flat surface's at normal incidence, and the colour is that of its mirror reflection in daylight. They and ε are means over polarisations. The film is free-standing and has that mean ε, and the sunlight is AM1.5G. The sphere is far smaller than the wavelength, and a value for a range is a mean over photon energy.", "The lowest plasmon is taken as the first energy at which ε₁ rises through zero with an ε₂ under 2, or under 5 if that zero is sharp. The strongest peak of energy loss can lie far higher. Over 8 eV ε₁ often grazes zero, so the plasmon can be many eV wide, and another zero could have counted. Its energy hasn't been tested against measurement."], "values": {"unscreened_plasma_energy_of_free_electrons_eV": 2.71, "least_unscreened_plasma_energy_over_polarisations_eV": 2.55, "polarisation_of_plasmon_and_onset": "along c", "lowest_plasmon_eV": 19.12, "interband_onset_eV": null, "reflectance_percent": {"450 nm": 49, "550 nm": 51, "633 nm": 53, "650 nm": 53}, "permittivity_at_633_nm": {"ε1": 3.5, "ε2": 23}, "interband_ε2": {"0.5 eV": 54, "0.75 eV": 53, "1 eV": 42, "1.25 eV": 35, "1.5 eV": 27, "2 eV": 23, "3 eV": 17, "5 eV": 13}, "colour_CIELAB": {"L*": 77, "a*": 2, "b*": 3, "C*": 3}, "sunlight_absorbed_by_an_opaque_piece_percent": 44, "daylight_through_a_10_nm_film_percent": 23, "width_of_hyperbolic_range_eV": 0.0, "absorption_of_a_small_sphere_in_water_um2_per_um3": {"400 to 700 nm": 13, "700 to 1350 nm": 4.5}, "mean_interband_ε2_from_800_to_2500_nm": 42}, "structure": {"cell": {"a": 7.02, "c": 3.555}, "sites": [["Zr", "2a", 0, 0, 0], ["Nb", "4h", 0.1682, 0.6682, 0.5], ["Ge", "4g", 0.3702, 0.8702, 0]], "relaxed_in": "r²SCAN", "starting_structure": "a calculated one from the Alexandria database"}, "ground_state": {"method": "r²SCAN", "program": "dft", "energy_above_hull_meV_per_atom": 99, "magnetic_order": "none"}, "notes_on_the_results": {"notes": ["The free electrons' plasma energy is 2.71 eV (2.5 across c and 3.0 along c). The plasmon is given for light polarised along c, where the crystal conducts best. That polarisation's ε₁ first rises through zero at 0.47 eV, but with an ε₂ of 82 that is too damped to count as a plasmon. The lowest zero that is sharp, or has little loss, is the plasmon at 19.12 eV.", "Up to 8 eV, the mean ε₂ of the transitions between bands has a local peak of 13 at 6.4 eV. For light polarised along c, the ε₂ of the transitions between bands is already over 1 at 0.3 eV, the lowest energy that is looked at, so no onset is given. A clear window, in which it stays under 1 just above the plasmon, is looked for only where the plasmon lies under 5 eV.", "At 633 nm, depending on the polarisation, it reflects 55% across c and 50% along c, a contrast of 5 points.", "The absorption of a small sphere of it in water has no strong, clear peak between 0.5 and 5 eV, but rises to 39 μm² per μm³ by 5 eV. The sphere's plasmon needs ε₁ near −3.5 and a small ε₂.", "From 0.60 eV to 1.63 eV, ε₁ is negative for one polarisation and positive for another, and that is the widest of several such stretches. But to count as hyperbolic it has to be larger in size than ε₂ in both, and no such range is 0.05 eV wide. Within that stretch it comes nearest at 1.20 eV, where ε is 8.1 + 39i across c and −5.3 + 33i along c."]}, "run_times": {"this_property": ["r²SCAN single point with independent-particle optics (10 atoms, 350 k-points, 175-point k-mesh for the optics, 151 bands, k·p interpolation between the k-points): 80 s on 4 vCPUs (Intel Xeon)."]}}